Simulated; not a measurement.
{"formula": "Na3Fe(BO3)(PO4)", "space_group": "P2_1/m", "property": "altermagnetism and spin splitting", "method": {"name": "r²SCAN+U (U = 2.5 eV on Fe)", "program": "dft", "known_error": "Its classing of a given order agreed with a second analysis for all 137 antiferromagnets in our tests, so it is as sure as the calculated order and structure."}, "notes": ["In the calculated order, spins are opposed in half of the Fe–Fe pairs at 4.98 Å and in 1/4 at 5.20 Å. The real crystal's pattern can be another.", "The remaining notes are on the crystal's structure and ground state.", "In our tests on oxides, the gap in r²SCAN with a U missed measured ones by 0.5 eV on average, and was about as often too wide as too narrow.", "r²SCAN+U can choose the wrong magnetic order, or give one to a crystal that really has none."], "values": {"is_altermagnet": false, "largest_spin_moment_within_a_sphere_μB": 3.99}, "structure": {"cell": {"a": 5.2, "b": 6.588, "c": 8.838, "beta": 91.1}, "sites": [["Na", "2e", 0.2417, 0.25, 0.0736], ["Na", "4f", 0.2481, 0.5017, 0.7475], ["Fe", "2e", 0.7754, 0.25, 0.6622], ["B", "2e", 0.7308, 0.25, 0.9348], ["P", "2e", 0.2835, 0.25, 0.4228], ["O", "2e", 0.1318, 0.25, 0.5698], ["O", "2e", 0.5273, 0.25, 0.8282], ["O", "2e", 0.5756, 0.25, 0.4628], ["O", "2e", 0.6987, 0.25, 0.0844], ["O", "2e", 0.9679, 0.25, 0.8641], ["O", "4f", 0.217, 0.0634, 0.3248]], "relaxed_in": "r²SCAN+U (U = 2.5 eV on Fe)", "starting_structure": "a calculated one from the Materials Project"}, "ground_state": {"method": "r²SCAN+U", "program": "dft", "energy_above_hull_meV_per_atom": 26, "magnetic_order": "antiferromagnetic"}, "notes_on_the_results": {"notes": ["It isn't an altermagnet, since a translation takes one spin's atoms to the other's, which makes the two spins' bands the same at every k-point. None of the orders that were searched is one."]}}